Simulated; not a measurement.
{"formula": "LiMn2SnO6", "space_group": "P1", "property": "band gap", "method": {"name": "HSE06, without phonons or spin–orbit coupling", "program": "dft", "known_error": "In our tests on 44 magnetic insulators of 3d metals, HSE06 missed the measured gap, mostly an edge of absorption, by 0.7 eV on average, and was usually too wide."}, "notes": ["The least direct gap is taken within one spin.", "HSE06's band edges were sought on its k-mesh, at points where the ground state's bands lie at or near their edges, and where its own levels pointed to a narrower gap. So a place that symmetry doesn't fix is usually taken from those bands, and is only rough.", "HSE06 can hold up moments and open a false gap in a compound that is really a metal, as many with one d electron or a mixed valence are.", "HSE06 with spin–orbit coupling isn't set up here for magnets.", "Spin–orbit coupling, which is left out, may change this gap.", "Coordinates of k are in the reciprocal axes of the conventional cell.", "The remaining notes are on the crystal's structure and ground state.", "r²SCAN+U can choose the wrong magnetic order, or give one to a crystal that really has none."], "caution": "The crystal's structure or ground state is in some doubt; see the notes after the results.", "values": {"band_gap_eV": 1.2, "gap_type": "indirect", "valence_top_at": "zone-boundary point k = (0, 0.5, 0.5)", "conduction_bottom_at": "zone-boundary point k = (0, 0.5, 0)", "least_direct_gap_eV": 1.61, "least_direct_gap_at": "near k = (0.03, 0.35, 0.13)", "band_gap_with_spin_orbit_eV": null, "sizes_of_the_largest_moments_within_atomic_spheres_μB": {"Mn": 3.32}}, "structure": {"cell": {"a": 5.007, "b": 5.11, "c": 5.308, "alpha": 63.53, "beta": 89.67, "gamma": 61.4}, "sites": [["Li", "1a", 0, 0, 0], ["Mn", "1a", 0.214, 0.5643, 0.6328], ["Mn", "1a", 0.7266, 0.5464, 0.1449], ["Sn", "1a", 0.5128, 0.9713, 0.5292], ["O", "1a", 0.1144, 0.0374, 0.3626], ["O", "1a", 0.3202, 0.11, 0.8312], ["O", "1a", 0.4495, 0.446, 0.3611], ["O", "1a", 0.5753, 0.4864, 0.844], ["O", "1a", 0.8365, 0.7229, 0.3559], ["O", "1a", 0.9357, 0.722, 0.8474]], "relaxed_in": "r²SCAN+U (U = 1.7 eV on Mn)", "starting_structure": "a calculated one from the Alexandria database"}, "ground_state": {"method": "r²SCAN+U", "program": "dft", "energy_above_hull_meV_per_atom": 106, "band_gap_eV": 0.07, "band_gap_with_spin_orbit_eV": 0.07, "magnetic_order": "ferromagnetic"}, "notes_on_the_results": {"notes": ["Both edges belong to the majority spin.", "The remaining notes are on the crystal's structure and ground state.", "The gap depends on the magnetic order: on the k-points of the final runs in r²SCAN+U, an order with opposed spins at +9.9 meV per Mn has a gap of about 0.6 eV, where the given order has none."]}, "run_times": {"this_property": ["HSE06 single point with band energies, 3 runs (10 atoms, 4×4×4 k-mesh, spin-polarised): from 43 s (bands at 14 k-points) to 54 s (bands at 15 k-points) on 16 vCPUs (Intel Xeon), summing to 2.4 min."]}}